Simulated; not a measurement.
{"formula": "V3FeRu2", "space_group": "P4/mmm", "property": "optical response and colour of a metal", "method": {"name": "r²SCAN", "program": "dft", "known_error": "In our tests on 21 metals, its reflectance near 633 nm missed the measured one by 4 percentage points in the median, but by 19 to 28 in copper, TiN and AuAl₂, and in an earlier test by 38 in VN."}, "notes": ["The spectrum is that of independent particles, without local fields or spin–orbit coupling. The free electrons' damping isn't calculated, but taken as 0.1 eV. The transitions between bands are smeared by 0.1 eV, and their lifetimes, which would smooth peaks and dips, are left out.", "A reflectance is a flat surface's at normal incidence, and the colour is that of its mirror reflection in daylight. They and ε are means over polarisations. The film is free-standing and has that mean ε, and the sunlight is AM1.5G. The sphere is far smaller than the wavelength, and a value for a range is a mean over photon energy.", "These are the figures of the magnetic order that is given, and can change much with that order. The plasma energy and colour can be far off if the moments are false.", "The lowest plasmon is taken as the first energy at which ε₁ rises through zero with an ε₂ under 2, or under 5 if that zero is sharp. The strongest peak of energy loss can lie far higher. Over 8 eV ε₁ often grazes zero, so the plasmon can be many eV wide, and another zero could have counted. Its energy hasn't been tested against measurement.", "The remaining notes are on the crystal's structure and ground state.", "r²SCAN puts the magnetic metals Cr, Fe and Co too low in energy beside many of their compounds, so one that has been made can seem unstable, most of all where that element is among its competing phases.", "r²SCAN can give a metal moments that are too large, or that the real one lacks, and can choose the wrong order."], "values": {"unscreened_plasma_energy_of_free_electrons_eV": 4.23, "least_unscreened_plasma_energy_over_polarisations_eV": 3.66, "polarisation_of_plasmon_and_onset": "across c", "lowest_plasmon_eV": 11.03, "interband_onset_eV": null, "reflectance_percent": {"450 nm": 63, "550 nm": 57, "633 nm": 57, "650 nm": 57}, "permittivity_at_633_nm": {"ε1": 10, "ε2": 31}, "interband_ε2": {"0.5 eV": 85, "0.75 eV": 69, "1 eV": 45, "1.25 eV": 31, "1.5 eV": 28, "2 eV": 31, "3 eV": 31, "5 eV": 12}, "colour_CIELAB": {"L*": 81, "a*": 1, "b*": -5, "C*": 5}, "sunlight_absorbed_by_an_opaque_piece_percent": 38, "daylight_through_a_10_nm_film_percent": 13, "width_of_hyperbolic_range_eV": 0.0, "absorption_of_a_small_sphere_in_water_um2_per_um3": {"400 to 700 nm": 7.2, "700 to 1350 nm": 4.1}, "mean_interband_ε2_from_800_to_2500_nm": 49}, "structure": {"cell": {"a": 2.962, "c": 8.902}, "sites": [["V", "1a", 0, 0, 0], ["V", "2g", 0, 0, 0.3418], ["Fe", "1d", 0.5, 0.5, 0.5], ["Ru", "2h", 0.5, 0.5, 0.1737]], "relaxed_in": "r²SCAN", "starting_structure": "a calculated one from the Alexandria database"}, "ground_state": {"method": "r²SCAN", "program": "dft", "energy_above_hull_meV_per_atom": 76, "magnetic_order": "ferrimagnetic"}, "notes_on_the_results": {"notes": ["The free electrons' plasma energy is 4.23 eV (4.5 across c and 3.7 along c). The plasmon is given for light polarised across c, where the crystal conducts best. That polarisation's ε₁ first rises through zero at 1.31 eV, but with an ε₂ of 30 that is too damped to count as a plasmon. The lowest zero that is sharp, or has little loss, is the plasmon at 11.03 eV.", "Up to 8 eV, the mean ε₂ of the transitions between bands has a local peak of 39 at 2.6 eV. For light polarised across c, the ε₂ of the transitions between bands is already over 1 at 0.3 eV, the lowest energy that is looked at, so no onset is given. A clear window, in which it stays under 1 just above the plasmon, is looked for only where the plasmon lies under 5 eV.", "The absorption of a small sphere of it in water has no strong, clear peak between 0.5 and 5 eV, but rises to 34 μm² per μm³ by 5 eV. The sphere's plasmon needs ε₁ near −3.5 and a small ε₂.", "From 2.71 eV to 2.81 eV, ε₁ is negative for one polarisation and positive for another. But to count as hyperbolic it has to be larger in size than ε₂ in both, and no such range is 0.05 eV wide. Within that stretch it comes nearest at 2.76 eV, where ε is −1.9 + 37i across c and 1.8 + 38i along c."]}, "run_times": {"this_property": ["r²SCAN single point with independent-particle optics (6 atoms, 1,152 k-points, 102 bands, k·p interpolation between the k-points, spin-polarised): 5.2 min on 4 vCPUs (Intel Xeon)."]}}